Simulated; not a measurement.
{"formula": "Sc8CoSn2", "space_group": "Immm", "property": "magnetic moments under pressure", "method": {"name": "r²SCAN, from cells of slightly less and more volume with the shape and atoms relaxed, at 0 K", "program": "dft", "known_error": "In our tests of r²SCAN on three strongly magnetic metals, the net moment's fall with pressure was within 12% of the measured one in two of them, but three times too small in YFe₂, and in 29 crystals whose d ln m/d ln V was 1 or more, another meta-GGA found no magnetic order in half, and typically differed by a factor of two in the rest."}, "notes": ["The values leave out spin–orbit coupling.", "The remaining notes are on the crystal's structure and ground state.", "r²SCAN puts the magnetic metals Cr, Fe and Co too low in energy beside many of their compounds, so one that has been made can seem unstable, most of all where that element is among its competing phases.", "r²SCAN can give a metal moments that are too large, or that the real one lacks, and can choose the wrong order."], "values": {"log_moment_slope_with_log_volume": 1.34, "hydrostatic_bulk_modulus_GPa": 67.4}, "structure": {"cell": {"a": 5.065, "b": 6.464, "c": 14.774}, "sites": [["Sc", "4g", 0, 0.2428, 0], ["Sc", "4i", 0, 0, 0.1899], ["Sc", "8l", 0, 0.2414, 0.3745], ["Co", "2b", 0, 0.5, 0.5], ["Sn", "4j", 0.5, 0, 0.3148]], "relaxed_in": "r²SCAN", "starting_structure": "a calculated one from the Alexandria database"}, "ground_state": {"method": "r²SCAN", "program": "dft", "energy_above_hull_meV_per_atom": 64, "magnetic_order": "ferrimagnetic"}, "notes_on_the_results": {"notes": ["With 2% less and more volume (steps of 0.02 in ln V), and the shape and atoms relaxed, in the same magnetic order, the pressure changes by +1.38 and −1.31 GPa, which is a bulk modulus of 67.4 GPa. Each 1% of volume changes a by 0.31%, b by 0.30% and c by 0.39%.", "The integral of the spin density's size, which is 0.59 μB per atom, changes by −2.50% when squeezed and by +2.85% when stretched, so d ln m/d ln V is 1.34. The net moment changes by +0.040 and +0.023 μB per formula unit."]}, "run_times": {"this_property": ["r²SCAN relaxation in a fixed cell, 8 runs (11 atoms, 432 k-points, spin-polarised): from 35 s (3 steps) to 3.1 min (4 steps) on 16 vCPUs, summing to 9.9 min."]}}